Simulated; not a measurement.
{"material": "amorphous SiO₂/largely crystalline HfO₂ with an oxide layer of 75% B and 25% Ti", "family": "dipole layers between amorphous silica and largely crystalline hafnia", "design": {"dopant": "B", "codopant": "Ti", "share": 25}, "added_cations_1e14_per_cm2": {"B": 5.44, "Ti": 1.81}, "method": "Learned potentials made this structure. NEP89 quenched the two films, and PET-MAD relaxed them, and then, with every mass set to 25 u, melted the middle of the stack at 5000 K, held it at 3200 K for 4.5 ps, cooled it to 1400 K in 9 ps and then to 100 K, and relaxed it. r²SCAN at 500 eV (PAW, Γ point, dipole correction) then relaxed it for up to 12 steps, towards 0.12 eV/Å. Atoms tagged 0 stayed where the potentials put them, and those tagged 2 moved as one body. The undoped stacks' and crystalline oxides' values were calculated beforehand in the DFT code, with the same PAW files. A threshold shift is the vacuum step of a blank, which is the same stack with a layer of HfO₂, less this stack's.", "check_against_measurements": "This method missed its check: for six elements, differences between mean shifts were 0.32 V off, where 0.25 was allowed and predicting no change gives 0.44. That supports a large change's direction, and not its size. The other quantities are unchecked. No measured shift was compared for B. Measured with Ti alone, in other stacks: about +0.25 V for 1 nm of its oxide (Maeng et al., Applied Physics Letters 96, 082905, 2010).", "limits": "There is no silicon channel, gate metal or fixed charge, and the layer was put at the interface by hand. The potentials have no explicit long-range electrostatics. PET-MAD's energies favour large dipoles more than r²SCAN's do, so it probably exaggerates differences between layers. The slab's free faces can set its gap. The melt's height is fixed by an assumed volume for each oxide, which the added thickness mostly repeats.", "note": "This is one small glass. Its step scatters from glass to glass by 0.6 to 1.2 V, depending on the layer, so only the mean of many is a prediction. A state's shares are as the DFT code divides it among the atoms, and another division would give other shares.", "zero_of_the_shifts": "The blank only adds HfO₂ to HfO₂, which should shift nothing, yet its vacuum step lies 0.26 ± 0.05 V from that of the stack with no layer, for an unknown cause. So the zero of these shifts is unsure by about that much, and those from the blank were mostly more negative than the measured ones. This layer's mean shift is negative from the blank and positive from the stack with no layer, so the calculation doesn't show which way it moves a threshold.", "threshold_shift_of_all_cells_V": {"mean": -0.088, "standard_error": 0.072, "cells": 128, "mean_from_the_stack_with_no_layer": 0.177}, "r2SCAN": {"vacuum_step_hafnia_less_silica_eV": -1.297, "slab_gap_eV": 3.429, "highest_filled_state_shares": {"O": 0.96, "Si": 0.0, "Hf": 0.04, "Ti": 0.0, "B": 0.0}, "lowest_empty_state_shares": {"O": 0.21, "Si": 0.01, "Hf": 0.04, "Ti": 0.74, "B": 0.0}, "threshold_shift_V": -0.118, "largest_force_left_eV_per_angstrom": 0.542, "dopants": {"B": {"effective_coordination_number": 3.02, "oxygen_bond_angstrom": 1.377, "share_of_its_oxygens_on_Si": 0.33, "share_of_its_oxygens_on_Hf": 0.33}, "Ti": {"effective_coordination_number": 4.55, "oxygen_bond_angstrom": 1.871, "share_of_its_oxygens_on_Si": 0.4, "share_of_its_oxygens_on_Hf": 0.4}}, "Si_O_Si_bridges": 42, "oxygens_on_one_Si": 12, "O_O_bonds": 0}, "structure_from_the_learned_potentials": {"cell_angstrom": [10.5, 10.5, 29.0], "elements": "O O O O O Si Si O Si Si Si O Si Si O O O Si O Si Si O O Si Si Si O O O O O Si O O O O O O O O Si O O O Si O O O O O O O O Si O O O Si Si O Si Si Si O Si O Si O O O O O Hf O O O Hf O Hf O O O O O O O Hf O O O Hf Hf O O O O Hf O O O O O O Hf Hf O Hf O Hf O O Hf O O Hf Hf O O Hf O Hf O Hf O Hf O Hf O O Hf O Hf O O Hf O O O O O O O Hf Hf O O O O O Ti Ti B O O O B B O O O O O B B B", "tags": "101011000000111100101101001100010011001110100001010111001011010010110110211222221212112212212221212111111112222111222112211211122212121221211211111111111111111111111", "positions_angstrom": [[10.079, 8.328, 11.467], [6.463, 9.793, 5.455], [9.172, 6.132, 12.961], [7.145, 3.904, 5.836], [3.774, 5.898, 15.616], [9.336, 0.909, 9.214], [5.062, 9.721, 6.293], [4.737, 3.018, 6.379], [2.286, 0.317, 6.373], [1.471, 7.931, 7.642], [6.609, 5.971, 8.728], [3.157, 4.156, 8.109], [1.78, 5.302, 12.164], [9.388, 4.778, 12.007], [1.084, 8.053, 9.204], [2.918, 4.884, 13.196], [5.326, 6.929, 8.354], [5.747, 4.28, 6.571], [9.173, 5.686, 15.327], [3.699, 2.698, 7.569], [0.582, 9.023, 10.381], [4.796, 2.538, 11.641], [3.79, 0.089, 5.737], [3.655, 4.529, 14.591], [8.681, 3.822, 6.404], [6.807, 9.943, 8.723], [10.179, 10.278, 9.971], [4.408, 8.136, 10.911], [4.597, 8.189, 6.184], [6.177, 4.528, 8.122], [0.676, 4.201, 8.748], [3.993, 1.894, 10.352], [8.748, 3.639, 8.024], [8.982, 10.395, 5.516], [0.438, 4.361, 12.267], [6.557, 6.315, 10.319], [1.889, 9.407, 7.085], [8.011, 6.479, 8.008], [9.675, 2.309, 9.971], [7.704, 0.725, 9.218], [2.163, 4.097, 9.439], [4.516, 2.015, 8.788], [3.668, 9.544, 12.975], [9.978, 0.842, 7.732], [9.97, 1.032, 6.116], [5.452, 10.163, 7.832], [8.366, 7.775, 5.693], [2.54, 2.692, 10.227], [2.732, 6.909, 7.39], [1.943, 9.405, 11.122], [0.962, 0.732, 5.509], [5.47, 10.376, 17.574], [3.997, 0.298, 10.624], [3.531, 9.442, 11.399], [9.45, 2.54, 5.757], [2.49, 1.681, 7.246], [3.447, 8.711, 15.749], [7.912, 9.303, 6.034], [6.008, 7.783, 10.87], [6.647, 8.998, 10.012], [9.066, 6.73, 6.748], [4.441, 7.42, 15.564], [4.341, 6.862, 7.044], [4.889, 5.607, 6.139], [5.243, 2.475, 13.241], [9.337, 5.275, 6.066], [9.708, 3.786, 9.3], [4.389, 1.372, 14.055], [0.046, 7.358, 7.078], [2.286, 5.244, 10.603], [9.234, 4.91, 10.388], [7.828, 9.237, 7.668], [9.505, 9.277, 22.005], [7.033, 9.2, 19.126], [1.611, 5.686, 19.625], [0.118, 0.528, 21.725], [6.836, 7.527, 23.096], [5.685, 2.277, 23.535], [4.245, 2.275, 22.015], [2.877, 9.269, 23.477], [9.919, 9.099, 19.952], [0.433, 5.778, 23.541], [4.818, 4.308, 17.726], [5.685, 5.781, 23.535], [5.418, 7.696, 16.857], [1.458, 1.947, 18.653], [6.837, 4.028, 23.101], [2.876, 5.772, 23.489], [1.343, 0.967, 14.742], [0.118, 4.026, 21.728], [9.502, 2.278, 22.008], [0.957, 7.62, 19.345], [2.84, 0.526, 21.53], [5.365, 4.025, 21.719], [2.876, 2.268, 23.494], [0.971, 9.345, 13.93], [9.504, 5.778, 22.004], [6.96, 5.549, 19.369], [0.433, 2.275, 23.545], [2.81, 3.426, 15.368], [7.636, 9.526, 15.772], [4.676, 2.18, 19.921], [1.363, 6.777, 12.7], [1.776, 2.296, 16.59], [0.861, 3.806, 19.415], [9.58, 6.443, 19.61], [9.467, 6.047, 17.266], [5.366, 7.524, 21.71], [4.248, 5.774, 22.014], [2.843, 7.513, 21.529], [8.124, 2.281, 23.473], [3.147, 10.46, 14.612], [8.047, 7.434, 17.507], [4.302, 5.46, 19.923], [1.585, 7.523, 23.114], [1.583, 4.022, 23.121], [8.093, 4.027, 21.516], [9.761, 4.24, 18.235], [3.307, 5.543, 18.208], [8.093, 0.532, 21.516], [6.834, 0.528, 23.098], [7.158, 6.385, 14.287], [0.249, 0.417, 19.438], [8.124, 9.278, 23.466], [5.702, 3.982, 19.39], [7.008, 2.262, 18.962], [5.851, 0.532, 19.506], [2.84, 4.015, 21.537], [0.434, 9.275, 23.542], [4.25, 9.274, 22.007], [9.867, 2.323, 19.959], [1.585, 0.523, 23.116], [0.445, 7.225, 17.462], [0.121, 7.528, 21.72], [7.755, 7.282, 19.531], [5.685, 9.277, 23.528], [8.125, 5.781, 23.468], [9.421, 0.57, 18.037], [8.095, 7.525, 21.513], [4.35, 9.664, 19.777], [1.672, 9.602, 18.845], [5.363, 0.527, 21.713], [8.751, 2.407, 18.029], [3.476, 9.457, 17.927], [1.95, 4.122, 17.703], [2.925, 0.576, 16.702], [9.673, 10.479, 15.072], [5.154, 7.541, 14.134], [6.833, 2.122, 13.371], [6.735, 8.97, 17.232], [0.016, 7.896, 13.124], [8.494, 6.128, 14.244], [8.181, 3.79, 12.401], [10.299, 2.556, 16.223], [9.107, 8.287, 14.35], [8.802, 9.406, 15.064], [0.436, 10.45, 14.566], [9.092, 2.554, 14.13], [2.96, 7.522, 18.251], [5.056, 3.913, 14.028], [7.99, 2.782, 16.234], [6.655, 7.757, 12.361], [6.349, 7.223, 13.569], [8.006, 2.802, 13.329], [9.118, 2.617, 15.489]]}, "structure_after_r2SCAN": {"cell_angstrom": [10.5, 10.5, 29.0], "elements": "O O O O O Si Si O Si Si Si O Si Si O O O Si O Si Si O O Si Si Si O O O O O Si O O O O O O O O Si O O O Si O O O O O O O O Si O O O Si Si O Si Si Si O Si O Si O O O O O Hf O O O Hf O Hf O O O O O O O Hf O O O Hf Hf O O O O Hf O O O O O O Hf Hf O Hf O Hf O O Hf O O Hf Hf O O Hf O Hf O Hf O Hf O Hf O O Hf O Hf O O Hf O O O O O O O Hf Hf O O O O O Ti Ti B O O O B B O O O O O B B B", "tags": "101011000000111100101101001100010011001110100001010111001011010010110110211222221212112212212221212111111112222111222112211211122212121221211211111111111111111111111", "positions_angstrom": [[10.077, 8.222, 11.396], [6.463, 9.793, 5.455], [9.171, 6.074, 12.852], [7.145, 3.904, 5.836], [3.53, 5.512, 15.574], [9.33, 0.9, 9.212], [5.062, 9.721, 6.293], [4.737, 3.018, 6.379], [2.286, 0.317, 6.373], [1.471, 7.931, 7.642], [6.609, 5.971, 8.728], [3.157, 4.156, 8.109], [1.757, 5.071, 12.128], [9.328, 4.684, 11.977], [1.094, 8.048, 9.198], [2.854, 4.532, 13.132], [5.326, 6.929, 8.354], [5.747, 4.28, 6.571], [9.045, 5.422, 15.168], [3.699, 2.698, 7.569], [0.56, 9.007, 10.362], [4.7, 2.442, 11.62], [3.79, 0.089, 5.737], [3.525, 4.146, 14.549], [8.681, 3.822, 6.404], [6.807, 9.943, 8.723], [10.142, 10.254, 9.978], [4.35, 8.075, 10.702], [4.597, 8.189, 6.184], [6.177, 4.528, 8.122], [0.676, 4.201, 8.748], [3.939, 1.818, 10.318], [8.748, 3.639, 8.024], [8.982, 10.395, 5.516], [0.371, 4.207, 12.201], [6.562, 6.312, 10.313], [1.889, 9.407, 7.085], [8.011, 6.479, 8.008], [9.69, 2.295, 9.961], [7.7, 0.731, 9.208], [2.155, 4.029, 9.411], [4.516, 2.015, 8.788], [3.709, 9.271, 12.878], [9.978, 0.842, 7.732], [9.97, 1.032, 6.116], [5.452, 10.163, 7.832], [8.366, 7.775, 5.693], [2.478, 2.59, 10.154], [2.732, 6.909, 7.39], [1.911, 9.391, 11.114], [0.962, 0.732, 5.509], [5.286, 9.898, 17.369], [3.966, 0.223, 10.567], [3.514, 9.345, 11.31], [9.45, 2.54, 5.757], [2.49, 1.681, 7.246], [3.329, 8.327, 15.552], [7.912, 9.303, 6.034], [5.957, 7.773, 10.817], [6.647, 9.0, 10.012], [9.066, 6.73, 6.748], [4.264, 6.997, 15.377], [4.341, 6.862, 7.044], [4.889, 5.607, 6.139], [5.18, 2.234, 13.194], [9.337, 5.275, 6.066], [9.709, 3.771, 9.291], [4.337, 1.077, 13.943], [0.046, 7.358, 7.078], [2.307, 5.129, 10.595], [9.186, 4.872, 10.364], [7.828, 9.237, 7.668], [9.204, 8.746, 21.76], [6.786, 8.687, 18.943], [1.361, 5.191, 19.436], [-0.183, -0.003, 21.48], [6.536, 6.996, 22.851], [5.385, 1.746, 23.29], [3.945, 1.744, 21.77], [2.576, 8.738, 23.232], [9.68, 8.592, 19.724], [0.132, 5.247, 23.296], [4.493, 3.748, 17.497], [5.385, 5.25, 23.29], [5.313, 7.256, 16.606], [1.224, 1.473, 18.477], [6.537, 3.497, 22.856], [2.575, 5.241, 23.244], [1.238, 0.677, 14.542], [-0.182, 3.495, 21.483], [9.202, 1.747, 21.763], [0.718, 7.125, 19.183], [2.539, -0.005, 21.285], [5.065, 3.494, 21.474], [2.576, 1.737, 23.249], [0.982, 9.023, 13.87], [9.203, 5.247, 21.759], [6.71, 4.992, 19.013], [0.133, 1.744, 23.3], [2.654, 3.014, 15.235], [7.54, 9.116, 15.576], [4.416, 1.646, 19.69], [1.428, 6.574, 12.64], [1.599, 1.877, 16.438], [0.584, 3.317, 19.227], [9.296, 5.926, 19.422], [9.253, 5.557, 17.104], [5.066, 6.993, 21.465], [3.948, 5.243, 21.77], [2.542, 6.982, 21.284], [7.824, 1.75, 23.228], [3.072, 10.157, 14.492], [7.879, 7.009, 17.325], [4.055, 4.948, 19.688], [1.285, 6.992, 22.869], [1.283, 3.492, 22.876], [7.793, 3.496, 21.271], [9.48, 3.726, 18.054], [3.038, 5.067, 17.986], [7.792, 0.001, 21.271], [6.533, -0.003, 22.853], [7.118, 6.37, 14.186], [-0.002, -0.098, 19.207], [7.824, 8.747, 23.221], [5.416, 3.447, 19.136], [6.755, 1.745, 18.714], [5.646, 0.028, 19.307], [2.54, 3.484, 21.292], [0.134, 8.744, 23.297], [3.95, 8.743, 21.762], [9.598, 1.79, 19.724], [1.285, -0.008, 22.871], [0.251, 6.709, 17.314], [-0.179, 6.997, 21.475], [7.461, 6.734, 19.29], [5.385, 8.746, 23.283], [7.825, 5.25, 23.223], [9.171, 0.054, 17.802], [7.795, 6.994, 21.268], [4.12, 9.148, 19.56], [1.437, 9.102, 18.634], [5.063, -0.004, 21.468], [8.504, 1.899, 17.79], [3.252, 8.976, 17.744], [1.632, 3.684, 17.502], [2.752, 0.157, 16.55], [9.595, 10.067, 14.884], [4.898, 6.942, 13.905], [6.776, 1.927, 13.192], [6.586, 8.535, 17.03], [0.048, 7.632, 12.985], [8.494, 6.254, 14.206], [8.124, 3.705, 12.386], [10.121, 2.083, 16.066], [9.151, 7.807, 14.383], [8.74, 8.994, 14.966], [0.372, 10.121, 14.417], [9.05, 2.21, 13.909], [2.781, 7.044, 18.037], [4.98, 3.609, 14.075], [7.82, 2.293, 15.961], [6.47, 7.783, 12.355], [6.197, 7.033, 13.46], [7.949, 2.602, 13.179], [8.99, 2.174, 15.268]]}, "run_times": ["melt and quench of 2 cells with the learned potential PET-MAD, 64 runs (165 atoms): 2,406 to 5,073 s each on 4 vCPUs (AMD EPYC, Intel Xeon).", "r²SCAN relaxation, 128 runs (165 atoms): 118 to 1,093 s each on 16 vCPUs (AMD EPYC, Intel Xeon).", "HSE06 single point, 4 runs (165 atoms): 463 to 652 s each on 16 vCPUs (AMD EPYC, Intel Xeon)."]}